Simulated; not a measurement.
{"formula": "BiCu6Se6", "space_group": "Pnma", "property": "orbital make-up of the electronic states", "method": {"name": "r²SCAN, with Löwdin's projections of the states", "program": "our DFT code", "known_error": "In our tests on 61 crystals, our DFT code and VASP agreed within 0.05 eV on a centre and 1 point on a share nine times in ten, but another choice of orbitals often changes a share by 10 to 60% of itself, and typically moves a centre by 0.1 eV, or by 0.3 for an early metal's d and 0.7 for a metal's p."}, "notes": ["Our DFT code projects the states on free atoms' orbitals, made orthogonal by Löwdin's method, and our own script averages over energy, so counts and shares are approximate.", "A shell's centre is the mean energy of the middle 80% of its filled states, over all its element's atoms, and its marks are the means around their 10% and 90% points. Its count includes its share of the bonds, so a formally empty shell has one too.", "Energies are from the Fermi level, and states are counted down to −12 eV, or −17 for Bi 6s, Bi 6p and Se 4p. A shell may have gaps between its marks, so its centre is a mean and needn't be a level. Weight in a distant band can pull a mark far out, and the centre too.", "Densities of states are of both spins, and are converged to about 5%, except beside narrow peaks and in dips. Those at the Fermi level are averaged over about 0.1 eV, so beside a steep edge they take in its tail.", "The rest of the states lies in shells that aren't named, such as most elements' outer s, or in no orbital, as between the atoms. Most metals' empty p shells aren't projected on, so their neighbours' counts and shares take in part of that weight.", "These states are calculated without spin–orbit coupling, which would split Bi 6p and Se 4p."], "values": {"filled_shells": {"Bi 6s": {"electrons_per_atom": 1.9, "centre_eV": -10.99, "lower_mark_eV": -14.4, "upper_mark_eV": -5.5}, "Bi 6p": {"electrons_per_atom": 2.4, "centre_eV": null, "lower_mark_eV": null, "upper_mark_eV": -1.3}, "Cu 3d": {"electrons_per_atom": 9.7, "centre_eV": -2.38, "lower_mark_eV": -4.0, "upper_mark_eV": -1.2}, "Se 4p": {"electrons_per_atom": 4.7, "centre_eV": -3.74, "lower_mark_eV": -6.0, "upper_mark_eV": -0.7}}, "states_at_the_fermi_level_per_eV_per_atom": 0.29, "mean_states_per_eV_per_atom_in_ranges_from_the_fermi_level": {"−1.5 to 0 eV": 0.79, "−0.3 to 0 eV": 0.47, "0 to 0.3 eV": 0.24, "0 to 1.5 eV": 0.16}, "shares_at_the_fermi_level_percent": {"Se 4p": 52, "Cu 3d": 42, "Bi 6p": 2, "the rest": 5}, "states_at_the_fermi_level_per_eV_per_atom_of_its_element": {"Bi 6s": 0.013, "Bi 6p": 0.06, "Cu 3d": 0.26, "Se 4p": 0.32}}, "structure": {"cell": {"a": 9.625, "b": 3.984, "c": 27.059}, "sites": [["Bi", "4c", 0.1021, 0.25, 0.1402], ["Cu", "4c", 0.0294, 0.25, 0.6151], ["Cu", "4c", 0.0728, 0.25, 0.523], ["Cu", "4c", 0.0826, 0.25, 0.9935], ["Cu", "4c", 0.1614, 0.25, 0.7606], ["Cu", "4c", 0.1738, 0.25, 0.287], ["Cu", "4c", 0.278, 0.25, 0.4454], ["Se", "4c", 0.0243, 0.25, 0.435], ["Se", "4c", 0.1388, 0.25, 0.8999], ["Se", "4c", 0.2146, 0.25, 0.6729], ["Se", "4c", 0.3211, 0.25, 0.8329], ["Se", "4c", 0.3324, 0.25, 0.5341], ["Se", "4c", 0.4808, 0.25, 0.2684]], "relaxed_in": "r²SCAN", "starting_structure": "a calculated one from the Materials Project"}, "ground_state": {"method": "r²SCAN", "program": "our DFT code", "energy_above_hull_meV_per_atom": 28, "magnetic_order": "none"}, "notes_on_the_results": {"notes": ["Part of Bi 6p lies far down, among the s bands, which pull its lower mark down to −10.6 eV, and can pull its centre too, which comes out at −4.10 eV, so neither is given as a value.", "Within 1.5 eV of the Fermi level the density of states, per eV and atom and averaged over about 0.1 eV, is highest (1.13) at the lower end of that range. Unaveraged, it is under 0.002, as in a gap or a very light band, from about +0.48 to +0.83 eV.", "The remaining notes are on the crystal's structure and ground state.", "The ground state's Fermi level lies about 0.5 eV below a gap of about 0.3 eV, with 4 holes between them for every 52 atoms."]}, "run_times": {"this_property": ["Our DFT code, r²SCAN single point with density of states (52 atoms, 108 k-points, 357-point k-mesh for the density of states): 40 min on 16 vCPUs (Intel Xeon)."]}}